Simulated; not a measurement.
{"formula": "MgGe(PO4)2", "space_group": "C2/m", "property": "lattice thermal conductivity", "of": {"temperature_K": 600}, "method": {"name": "the phonons' Boltzmann equation with three-phonon, four-phonon and isotope scattering, and wave-like tunnelling between branches, on forces from r²SCAN", "program": "The DFT code, phono3py 4.13 and FourPhonon 1.3, with our own scripts for the force constants", "known_error": "In our test of r²SCAN near 300 K on 44 crystals that are bonded in three dimensions, it lay typically 13% above single crystals' measured values and 50% above polycrystals', and one in ten was off by a factor of 2."}, "notes": ["The crystal is taken as perfectly ordered, and any mixing of its elements on one kind of site, as in a solid solution, would usually lower the conductivity, and greatly if their masses differ widely.", "The conductivity is a mean over directions, for the perfect lattice as it is at 0 K, whether or not that survives to this temperature.", "The force constants were fitted to the forces in 118 randomly displaced supercells, with Born charges found by perturbation theory with r²SCAN.", "The strongest bonds set the cubic forces' share, which says little of a loosely held atom.", "The carriers' medians are weighted by the heat that each mode carries, and that of the free path needn't be the product of the other two. These medians follow whichever modes still carry the heat, so more scattering can raise them.", "The carriers' speed along a direction is only its part that way, and the figures that name no direction are of the mean.", "Branches are counted from the lowest at each wavevector.", "The phonons' mesh has 630 wavevectors, and a listed mode's share of the heat is that of all its equivalent wavevectors together. The modes nearest Γ also stand for the longer waves that the mesh misses, so their shares, and those of the lowest frequencies, depend on the mesh.", "Tunnelling between branches is in the conductivity, and is left out of the shares of the heat and of the medians.", "An element's sites are numbered in the order in which the structure lists them.", "Wavevectors q are in the reciprocal axes of the conventional cell.", "The remaining notes are on the crystal's structure and ground state.", "The gap in r²SCAN is typically 20 to 30% too narrow, by our tests."], "structure": {"cell": {"a": 7.677, "b": 5.141, "c": 6.363, "beta": 91.11}, "sites": [["Mg", "2a", 0, 0, 0], ["Ge", "2c", 0, 0, 0.5], ["P", "4i", 0.3489, 0, 0.2656], ["O", "4i", 0.2349, 0, 0.4608], ["O", "4i", 0.2527, 0, 0.0609], ["O", "8j", 0.0312, 0.2522, 0.7204]], "relaxed_in": "r²SCAN", "starting_structure": "a calculated one, made by putting other elements into a structure from the Materials Project or the Crystallography Open Database and relaxing it with the learned potential PET-OMat"}, "values": {"conductivity_W_per_m_K": 4.9, "conductivity_by_axis_W_per_m_K": {"a": 5.0, "b": 6.7, "c": 3.1}, "principal_conductivities_W_per_m_K": [2.6, 5.5, 6.7], "isotopically_pure_conductivity_W_per_m_K": 5.0, "conductivity_in_100_nm_grains_W_per_m_K": 4.1, "conductivity_by_axis_within_one_100_nm_grain_W_per_m_K": {"a": 4.0, "b": 5.5, "c": 2.7}, "frequency_below_which_heat_is_carried_in_100_nm_grains_cm-1": {"50%": 128, "90%": 360}, "percent_of_heat_by_the_lowest_three_branches_in_100_nm_grains": 69, "lattice_thermal_diffusivity_mm2_per_s": 1.5, "isochoric_heat_capacity_MJ_per_m3_K": 3.39, "heat_carriers": {"median_free_path_nm": 11, "median_speed_km_per_s": 4.2, "median_lifetime_ps": 2.4, "percent_of_heat_capacity_that_carries_half_the_heat": 1.0}, "heat_carriers_along_the_best_direction": {"median_speed_km_per_s": 3.6, "median_lifetime_ps": 2.2, "percent_of_heat_capacity_that_carries_half_the_heat": 0.69}, "heat_carriers_along_the_worst_direction": {"median_speed_km_per_s": 2.1, "median_lifetime_ps": 1.8, "percent_of_heat_capacity_that_carries_half_the_heat": 1.2}, "frequency_below_which_heat_is_carried_cm-1": {"50%": 110, "90%": 317}, "percent_of_heat_by_frequency_cm-1": {"0 to 50": 14, "50 to 100": 31, "100 to 150": 26, "150 to 200": 9, "200 to 250": 5, "250 to 300": 4, "300 to 350": 3, "350 to 400": 2, "400 to 450": 1, "450 to 500": 1, "over 500": 5}, "percent_of_heat_by_branch": {"1": 15, "2": 28, "3": 31, "4": 3, "5": 2, "6": 2, "7 to 36": 19}, "modes_that_carry_the_most_heat": [{"branch": 3, "at": "q = (1/5, 0, 0)", "equivalent_wavevectors": 2, "frequency_cm-1": 65, "speed_km_per_s": 7.7, "lifetime_ps": 17, "percent_of_heat": 5.3}, {"branch": 3, "at": "q = (0, 1/9, 0)", "equivalent_wavevectors": 2, "frequency_cm-1": 69, "speed_km_per_s": 9.3, "lifetime_ps": 10, "percent_of_heat": 3.6}, {"branch": 3, "at": "q = (1/5, 1/9, 0)", "equivalent_wavevectors": 4, "frequency_cm-1": 93, "speed_km_per_s": 8.4, "lifetime_ps": 5.5, "percent_of_heat": 3.1}, {"branch": 2, "at": "q = (0, 1/9, 0)", "equivalent_wavevectors": 2, "frequency_cm-1": 35, "speed_km_per_s": 4.8, "lifetime_ps": 32, "percent_of_heat": 2.9}, {"branch": 2, "at": "q = (0, 1/9, 1/7)", "equivalent_wavevectors": 4, "frequency_cm-1": 50, "speed_km_per_s": 4.8, "lifetime_ps": 16, "percent_of_heat": 2.7}, {"branch": 3, "at": "q = (0, 0, 1/7)", "equivalent_wavevectors": 2, "frequency_cm-1": 46, "speed_km_per_s": 6.7, "lifetime_ps": 8.8, "percent_of_heat": 1.7}, {"branch": 2, "at": "q = (1/5, 0, 0)", "equivalent_wavevectors": 2, "frequency_cm-1": 41, "speed_km_per_s": 4.5, "lifetime_ps": 15, "percent_of_heat": 1.6}, {"branch": 3, "at": "q = (1/5, 1/9, 1/7)", "equivalent_wavevectors": 4, "frequency_cm-1": 110, "speed_km_per_s": 7.4, "lifetime_ps": 3.3, "percent_of_heat": 1.2}], "heat_capacity_weighted_anharmonic_linewidth_percent_of_frequency": 3.5, "cubic_forces_at_classical_thermal_displacements_percent_of_harmonic": 17, "four_phonon_percent_of_heat_carrying_phonons_scattering": 13, "tunnelling_percent_of_conductivity": 13}, "ground_state": {"method": "r²SCAN", "program": "dft", "energy_above_hull_meV_per_atom": 29, "magnetic_order": "none"}, "notes_on_the_results": {"notes": ["The direction of the lowest principal value lies 25° from c.", "The conductivity would be 16% higher without four-phonon scattering, and unchanged in the relaxation-time approximation.", "Our own correction for the longest sound waves, which phono3py's mesh samples poorly, gives 12% of the conductivity.", "The grains' walls are taken to scatter every phonon. The conductivity in grains includes 0.63 W/(m K) of tunnelling, which was calculated again with the walls' scattering added to the modes' widths. The values by axis within one grain include tunnelling.", "Tunnelling isn't calculated again for the mean values without four-phonon scattering and with one isotope of each element, but is held at 0.62 W/(m K).", "By the fitted force constants, the lowest optical mode at Γ is 158 cm⁻¹, moving the atoms mostly along b, with 81% of its kinetic energy on Mg and 12% on Ge; and the lowest mode of the waves that double the cell, at q = (0, 0, 1/2), is 88 cm⁻¹, with 44% of its kinetic energy on O (24% on O3 and 13% on O1), 33% on Ge and 23% on P. A mode can be low because its atoms are heavy, so these shares needn't show which atom is held most loosely.", "A separate calculation of its harmonic spectrum, by frozen waves, found no imaginary mode at its own wavevectors."]}, "run_times": {"this_property": ["Drawing of randomly displaced supercells: 2 s on 4 vCPUs (Intel Xeon).", "r²SCAN single point, 26 runs: from 6 s (60 atoms, 2×2×2 k-mesh) to 15 s (60 atoms, 12 k-points) on 16 vCPUs (AMD EPYC), summing to 3.8 min.", "r²SCAN single point, 96 runs: from 9 s (36 atoms, 2×2×2 k-mesh) to 21 s (60 atoms, 6 k-points) on 4 vCPUs, summing to 23 min.", "r²SCAN DFPT permittivity and Born charges with their ground state (12 atoms, 75 k-points, further k-points of its own for the field's response): 10 s on 16 vCPUs (AMD EPYC).", "phono3py and FourPhonon, phonon Boltzmann transport with three-phonon scattering and randomly sampled four-phonon processes, after a fit of force constants to given forces (12 atoms, 630 three-phonon q-points): 6.5 min on 16 vCPUs (AMD EPYC).", "Together these used 4.3 vCPU-hours."]}}